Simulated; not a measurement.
{"formula": "SnNb2O6", "space_group": "C2/c", "property": "relaxed structure and ground state", "method": {"name": "vdW-DF3-opt2", "program": "VASP 6.6.1", "in_general": "The crystal is relaxed with density functional theory in VASP, a plane-wave PAW code, using vdW-DF3-opt2, a nonlocal van der Waals functional, with spin. DFT starts from a learned potential's guess (PET-MAD or PET-OMat) where that lies near the starting structure, and from the starting structure too where the guess goes far. A few collinear magnetic orders are tried wherever a moment survives, and the relaxation keeps the starting symmetry unless such an order lowers it. All this is at 0 K, for perfectly ordered crystals, without zero-point energy, spin–orbit coupling or a Hubbard U. VASP gives the energies, forces and stresses, and our own optimiser moves the atoms and the cell, with the stress corrected for the finite cutoff."}, "structure": {"cell": {"a": 17.17, "b": 4.897, "c": 5.582, "beta": 91.14}, "sites": [["Sn", "4e", 0, 0.2348, 0.25], ["Nb", "8f", 0.1698, 0.2402, 0.6741], ["O", "8f", 0.0728, 0.0806, 0.5928], ["O", "8f", 0.1426, 0.4598, 0.9291], ["O", "8f", 0.2193, 0.062, 0.3511]], "relaxed_in": "vdW-DF3-opt2", "starting_structure": "a measured one from the Crystallography Open Database", "before_relaxation": {"space_group": "C2/c", "cell": {"a": 17.093, "b": 4.877, "c": 5.558, "beta": 90.85}, "sites": [["Sn", "4e", 0, 0.2405, 0.25], ["Nb", "8f", 0.1699, 0.2419, 0.6723], ["O", "8f", 0.0731, 0.0799, 0.5987], ["O", "8f", 0.1426, 0.4581, 0.9308], ["O", "8f", 0.2192, 0.0632, 0.3527]]}}, "values": {"volume_Å3_per_atom": 13.03, "density_g_per_cm3": 5.67, "formation_energy_eV_per_atom": -2.576, "band_gap_eV": 1.84, "least_direct_gap_eV": 1.91, "magnetic_order": "none"}, "measured": ["Measured at an unlisted temperature: a = 17.093 Å, b = 4.877 Å, c = 5.558 Å and β = 90.85° (Ercit and Černý, The Canadian Mineralogist 26, 899, 1988; COD 9004194). The relaxed volume is 1.3% larger. In the measured cell, the relaxed fractional coordinates put every atom within 0.04 Å of its measured place."], "notes_on_the_results": {"notes": ["Relaxed SnNb₂O₆: space group C2/c, 18 atoms in the primitive cell, 13.03 Å³ per atom, 5.67 g/cm³", "Neighbours: Sn has 4 O (2 at 2.18 and 2 at 2.39 Å) [SnO₄, all to one side, with angles of 75, 79, 90 and 143°]. Nb has 6 O at 1.85 to 2.19 Å [NbO₆ octahedron, uneven bonds, angles 76 to 101°]. O1 has 1 Nb at 1.89 Å and 2 Sn at 2.18 and 2.39 Å. O2 has 2 Nb at 1.85 and 2.05 Å (150° apart). O3 has 3 Nb (1 at 1.96, 1 at 2.14 and 1 at 2.19 Å). The shortest Nb–Nb distance is 3.40 Å, Sn–Sn 3.62 Å and Sn–Nb 3.72 Å.", "Formation energy: −2.576 eV per atom, from white Sn (space group I4_1/amd; vdW-DF3-opt2 puts this form 13 meV per atom lower than grey Sn), bcc Nb (space group Im-3m) and O₂ molecules.", "Magnetism: no moments survive from a start with parallel spins.", "Band gap (vdW-DF3-opt2): 1.84 eV, indirect, from the zone-boundary point k = (1, 0, 0) to a point near k = (0.89, 0.26, −0.13). The least direct gap is 1.91 eV, at a point near k = (0.99, 0.2, 0.06). Here k is in the reciprocal axes of the conventional cell."]}, "run_times": {"this_calculation": ["VASP, vdW-DF3-opt2 single point, 2 runs (18 atoms): 94 s (25 k-points, spin-polarised, light settings) and 2.1 min (100 k-points) on 32 vCPUs (Intel Xeon).", "The learned potential PET-OMat, finite-difference Hessian to precondition DFT's relaxation (18 atoms): 16 s on 4 vCPUs (Intel Xeon).", "VASP, vdW-DF3-opt2 relaxation (18 atoms, 25 k-points, 5 steps): 4.0 min on 32 vCPUs (Intel Xeon).", "VASP, vdW-DF3-opt2 single point with band energies (18 atoms, 36 k-points, bands at 147 k-points): 5.2 min on 32 vCPUs (Intel Xeon).", "Together these used 6.9 vCPU-hours."]}}